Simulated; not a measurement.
{"formula": "CrO3", "space_group": "Amm2", "property": "relaxed structure and formation energy", "method": {"name": "r²SCAN+rVV10", "program": "dft", "known_error": "On crystals of molecules or chains in our tests, it missed measured formation enthalpies by 0.07 eV per atom and volumes by 3% on average. Its competing phases and elements may have used any of our builds. Put on one zero, their energies agreed within 0.13 meV per atom in nine of ten, but about one magnetic run in fifty ended in another state."}, "notes": ["A learned potential took the relaxation's first steps, and DFT finished it. No distortion of lower symmetry was looked for, except any that an order of spins or orbitals brings, so the crystal may be unstable against one.", "The hull is built from a list of measured and predicted phases of these elements, in the same method. Most of those were relaxed by a learned potential and then loosely by DFT, which in a few left the potential's cell as it was.", "In our tests the cohesive energies of 22 transition metals missed by 0.4 eV per atom on average, and a compound carries its elements' errors in proportion.", "A label such as O1 counts that element's sites, in the structure's order.", "The formation energy is relative to antiferromagnetic bcc Cr and O₂ molecules.", "The gap in r²SCAN+rVV10 is typically 20 to 30% too narrow, by our tests."], "values": {"formation_energy_eV_per_atom": -1.6, "energy_above_hull_meV_per_atom": 101, "cohesive_energy_eV_per_atom": 4.67, "band_gap_eV": 1.68, "gap_is_direct": false, "least_direct_gap_eV": 2.24, "density_g_per_cm3": 2.88, "volume_Å3_per_atom": 14.43, "magnetic_order": "none", "dimensions_of_bonding": 1, "is_polar": true, "nearest_neighbours_Å": {"Cr–O": 1.57}, "neighbours": {"Cr": "4 O (2 at 1.57 and 2 at 1.76 Å, the nearest two 106° apart) [CrO₄ tetrahedron, uneven bonds, angles 106 to 120°]", "O1": "2 Cr at 1.76 Å (120° apart)", "O2": "1 Cr at 1.57 Å"}, "shortest_distances_of_other_pairs_Å": {"Cr–Cr": 3.04}, "lowest_mixture_of_other_formulas": [{"formula": "CrO2", "space_group": "P4_2/mnm", "share_of_atoms": 0.75, "formation_energy_eV_per_atom": -2.245, "structure_is_from": "the Materials Project"}, {"formula": "O2", "space_group": "C2/m", "share_of_atoms": 0.25, "formation_energy_eV_per_atom": -0.068, "structure_is_from": "the Materials Project"}], "energy_above_that_mixture_meV_per_atom": 101}, "measured": ["Measured on CrO3 (Ama2): band gap 2.0 eV.", "Measured on CrO3 (Ama2): cohesive energy 1733.6 kJ/mol (standard enthalpy of atomisation at 298 K).", "Measured on CrO3 (Ama2): cohesive energy 1733.6 kJ/mol, or 4.4919 eV per atom (298 K).", "Measured on CrO3 (Ama2): cohesive energy 1733.6 kJ/mol (298.15 K, atomisation enthalpy at 298 K).", "Measured on CrO3 (Ama2): density 2.8 g/cm³.", "Measured on CrO3 (Ama2): density 2.82 g/cm³ (single crystal, X-ray density, X-ray diffraction).", "Measured on CrO3 (orthorhombic, Ama2): formation enthalpy -589.5 kJ/mol, or -1.527 eV/atom (298 K).", "Measured on CrO3 (orthorhombic, Ama2): formation enthalpy -589.5 kJ/mol (298 K).", "Measured on CrO3 (Ama2): formation enthalpy -578 kJ/mol (298 K).", "Measured on CrO3 (Ama2): optical gap 2.0 eV (crystalline).", "Measured on CrO3 (Ama2): optical gap 2.0 eV.", "Measured on CrO3 (Ama2): volume 14.71 Å³/atom (diffraction)."], "structure": {"cell": {"a": 3.04, "b": 7.381, "c": 5.146}, "sites": [["Cr", "2a", 0, 0, 0], ["O", "2b", 0.5, 0, 0.172], ["O", "4d", 0, 0.1695, 0.8173]], "relaxed_in": "r²SCAN+rVV10", "before_relaxation": {"source": "a calculated one from the Alexandria database", "space_group": "Amm2", "cell": {"a": 3.099, "b": 8.483, "c": 5.201}, "sites": [["Cr", "2a", 0, 0, 0], ["O", "2b", 0.5, 0, 0.1711], ["O", "4d", 0, 0.1505, 0.817]]}}, "notes_on_the_results": {"notes": ["Through its 4 O, Cr shares corners with 2 Cr (Cr–O–Cr 120°).", "The strongest bonds, judged by their lengths, form chains, and the shortest contact between those is O–O at 2.83 Å.", "Another structure of this formula, one from the Materials Project in space group Ama2, lies 59 meV per atom below the crystal. That structure has a formation energy of −1.658 eV per atom and 13.7 Å³ per atom, and is listed with 8 atoms in its primitive cell. On its own mesh of k-points, that structure's gap is 2.3 eV in r²SCAN+rVV10.", "No lower state came from starting with parallel or opposed spins.", "The band gap is indirect, from a point near k = (0.19, 1, 0) to the zone-boundary point k = (0.5, 0, 0). The least direct gap lies at a point near k = (0.44, 1, 0). Here k is in the reciprocal axes of the conventional cell."]}, "run_times": {"relaxation_and_ground_state": ["The learned potential PET-OMat, first guess at the structure, which DFT may not use (4 atoms): 12 s on 4 vCPUs (AMD EPYC).", "r²SCAN+rVV10 single point, 6 runs: from 6 s (4 atoms, 120 k-points, spin-polarised) to 12 s (8 atoms, 144 k-points, spin-polarised, light settings) on 4 vCPUs, summing to 57 s.", "r²SCAN+rVV10 relaxation, 3 runs (4 atoms): from 6 s (150 k-points, 2 steps) to 18 s (120 k-points, 13 steps) on 4 vCPUs (Intel Xeon), summing to 38 s.", "r²SCAN+rVV10 single point with band energies, 2 runs (4 atoms, 150 k-points): 5 s (bands at 32 k-points) and 8 s (bands at 167 k-points) on 4 vCPUs (Intel Xeon).", "Together these used 8.0 vCPU-minutes."]}}